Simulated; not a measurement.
{"film": "amorphous Ga₂O₃", "defect": "one added H", "method": "Plane-wave PAW DFT in VASP 6.6.1, with the potentials In_d, Ga_d_GW, Zn, O and H, at 450 eV, in a periodic amorphous cell of about 72 metal atoms, made self-consistent at the one k-point (¼, ¼, ¼). Each run begins with a rough one in PBEsol, which in a charged cell gives a BRMIX warning, as it starts from neutral atoms. Every run is a single point at a structure that r²SCAN relaxed in our DFT code, in a cell that a learned potential had quenched. A defect's structure is a minimum from a search about one site. It needn't be the lowest there, nor its charge the stable one. The cell has one defect for about 100 O, and a uniform background cancels any charge. Its O are matched to the perfect film's by the least movement, which also names any vacant site, and a distance from the defect is from the nearest of that site and its H. The O K edge is the absorption of X-rays by one O's 1s electron, in the dipole approximation, as the mean of three polarisations. The cell is made self-consistent, without spin, with a whole 1s electron or half of one taken from that O and from the cell, in the meta-GGA r²SCAN or LAK. With that density held, the empty levels are found at four special k-points. A line's energy is its level, plus the cost in total energy of the whole hole in the same functional, plus one constant for each method, which puts crystalline ZnO's highest peak at 537.6 eV, the median of seven published spectra, which span 1.1 eV. Lines are Gaussians, 1 eV wide at half height, and there are no vibrations or excitations of a second electron. Everything is for 528 to 548 eV. The edge is where the cross-section first reaches 0.25 Mb, the mean energy is weighted by it, and a peak is a maximum that stands out by 3% of the highest. An initial-state shift is the depth of r²SCAN's 1s level with no hole, less the mean in the perfect cell. For that, the levels of the half of the atoms that lie furthest from the defect are aligned with the perfect cell's. The O is the hydroxyl's, or at a vacancy the one within 4 Å whose level the vacancy changes most, up or down. It's compared with the O at the same site of the perfect film. A film's spectrum would be the mean over all its O. The initial-state shifts aren't corrected for the charged defect's periodic images or background. In, Ga and Zn count as bonded to O within 2.65, 2.35 and 2.5 Å, and to H within 2.45, 2.2 and 2.25, and H to O within 1.3.", "film's_making": "The film is modelled by 8 cubic, periodic and stoichiometric cells of 180 atoms, with no surface and no hydrogen of their own. A learned potential cooled each from a melt, at 10 K/ps from 1,900 to 700 K, at no pressure. r²SCAN relaxed the cells to zero pressure, though a cube keeps a shear stress of about 1 GPa, and aged them: it put a vacancy (neutral, and +2) or a proton at each O, or a hydride beside each metal atom, relaxed, undid that and relaxed again, and kept any form that was over 0.04 eV lower with no O–O or metal–metal bond. A wider search can still find lower ones. A sputtered or ALD film isn't made so, and its structure may differ.", "known_errors": "At three sites in r²SCAN with a whole hole, a 3×3×3 mesh in place of the four k-points changed the cross-section by 1% on average, and moved the edge and peaks by at most 0.1 eV, though a faint peak can come or go. No larger cell was tried, and no second code has repeated a spectrum.", "lab_check": "Six measured peaks of crystalline β-Ga₂O₃, In₂O₃ and Mg(OH)₂ were compared with our nearest ones. On the scale that we had fixed beforehand, from the highest peaks of ZnO and MgO, r²SCAN's with a whole hole were 1.0 eV off on average, or 30% of the peaks' spacing, which misses our bar of 15%. That matched different peaks of MgO, so after seeing the spectra we set the scale here on ZnO alone. On it the miss is 0.5 eV (15%) with a whole hole in either functional, which is no fresh test. Half a hole does as well on the oxides, but gives no separate first peak in the hydroxide. The heights weren't checked, and we found no measured spectrum of a film like these or of a defect.", "series": "O K edges: added H atoms in amorphous Ga₂O₃", "cell": {"name": "cell 1, site 108", "atoms_with_no_defect": "Ga72 O108", "side_Å": 12.95, "film's_density_g/cm³": 5.26}, "charge": "+1", "hydrogen_is": "a hydroxyl", "atoms_within_4_Å_of_the_defect_or_described_below,_by_their_numbers_in_this_cell,_xyz_in_Å": "H 180: 0.00 0.00 0.00; O 149: 0.70 0.44 -0.52; O 150: -1.48 -0.52 0.71; Ga 33: 0.03 2.12 -1.02; Ga 55: -1.76 -1.52 -0.85; Ga 66: 2.44 -0.10 0.48; Ga 67: -1.94 1.24 1.44; Ga 61: -0.83 -1.57 2.17; O 146: -0.46 0.61 2.70; O 119: -1.07 2.57 0.44; O 108: -1.59 -0.43 -2.29; O 112: 2.22 -1.74 -0.31; O 144: 0.93 -2.02 2.03; O 129: 2.10 1.13 1.87; O 89: -0.75 -3.06 -0.77; O 130: 1.53 3.05 -0.59; O 109: -0.43 2.17 -2.77; Ga 28: -0.46 0.50 -3.54; Ga 70: 2.19 2.77 1.08; O 121: 3.54 0.95 -0.55; Ga 69: 1.19 0.77 3.47; Ga 30: 2.07 -3.16 0.88", "O": "atom 149", "is": "a hydroxyl's O", "neighbours_(and_how_many_O_each_metal_has)": "Ga at 1.88 Å (4 O), Ga at 2.08 Å (5 O); H at 0.977 Å", "from_the_defect_Å": 0.98, "in_the_perfect_film": "Ga at 1.85 Å (4 O), Ga at 1.85 Å (4 O), Ga at 2.25 Å (5 O)", "moved_from_there_Å": 0.47, "initial-state_shift_in_r²SCAN_eV": 0.35, "of_which_the_change_from_the_perfect_film_eV": 0.48, "absorption_in_the_perfect_film": {"cross-section_in_Mb_at_every_0.5_eV_from_528_eV": {"r²SCAN, whole hole": "0.00 0.00 0.00 0.00 0.00 0.00 0.01 0.03 0.10 0.31 0.75 1.16 1.11 0.89 0.74 0.81 0.89 0.88 0.88 0.87 0.89 0.83 0.71 0.62 0.57 0.52 0.43 0.33 0.29 0.29 0.33 0.33 0.34 0.35 0.33 0.30 0.30 0.32 0.33 0.35 0.40", "r²SCAN, half a hole": "0.00 0.00 0.00 0.00 0.00 0.00 0.01 0.04 0.12 0.28 0.57 0.84 0.98 0.89 0.80 0.88 0.96 0.98 0.96 1.06 1.16 1.10 0.99 0.92 0.87 0.75 0.54 0.41 0.39 0.42 0.42 0.40 0.41 0.41 0.37 0.34 0.34 0.34 0.36 0.41 0.45", "LAK, whole hole": "0.00 0.00 0.00 0.00 0.00 0.00 0.01 0.04 0.11 0.33 0.79 1.14 1.06 0.86 0.75 0.82 0.86 0.85 0.84 0.84 0.85 0.77 0.65 0.58 0.55 0.52 0.43 0.32 0.28 0.29 0.33 0.34 0.35 0.34 0.32 0.29 0.29 0.30 0.31 0.34 0.40"}, "peaks_in_eV_(and_Mb)": {"r²SCAN, whole hole": "533.6 (1.19), 537.9 (0.89), 544.5 (0.35)", "r²SCAN, half a hole": "534.0 (0.98), 538.0 (1.16), 542.7 (0.42)", "LAK, whole hole": "533.6 (1.15), 535.9 (0.86), 544.1 (0.35)"}, "edge_eV": {"r²SCAN, whole hole": 532.4, "r²SCAN, half a hole": 532.42, "LAK, whole hole": 532.36}, "mean_energy_eV": {"r²SCAN, whole hole": 538.4, "r²SCAN, half a hole": 538.81, "LAK, whole hole": 538.38}}, "absorption_with_the_defect": {"cross-section_in_Mb_at_every_0.5_eV_from_528_eV": {"r²SCAN, whole hole": "0.00 0.00 0.00 0.00 0.00 0.00 0.00 0.00 0.00 0.03 0.09 0.19 0.36 0.59 0.74 0.80 0.83 0.82 0.90 1.01 1.23 1.34 1.23 1.24 1.17 0.89 0.75 0.67 0.62 0.58 0.44 0.38 0.41 0.41 0.39 0.37 0.33 0.28 0.28 0.31 0.33", "r²SCAN, half a hole": "0.00 0.00 0.00 0.00 0.00 0.00 0.00 0.00 0.01 0.03 0.08 0.17 0.30 0.42 0.54 0.61 0.60 0.61 0.65 0.71 0.83 0.98 1.06 1.29 1.52 1.45 1.30 1.14 1.06 0.94 0.76 0.66 0.62 0.55 0.49 0.46 0.39 0.36 0.37 0.39 0.40", "LAK, whole hole": "0.00 0.00 0.00 0.00 0.00 0.00 0.00 0.00 0.00 0.03 0.08 0.17 0.33 0.56 0.73 0.80 0.84 0.83 0.89 0.99 1.17 1.27 1.22 1.19 1.15 0.90 0.75 0.67 0.61 0.59 0.49 0.39 0.39 0.40 0.38 0.37 0.34 0.29 0.28 0.29 0.31"}, "peaks_in_eV_(and_Mb)": {"r²SCAN, whole hole": "538.4 (1.35)", "r²SCAN, half a hole": "540.1 (1.52)", "LAK, whole hole": "538.5 (1.27)"}, "edge_eV": {"r²SCAN, whole hole": 533.7, "r²SCAN, half a hole": 533.83, "LAK, whole hole": 533.78}, "mean_energy_eV": {"r²SCAN, whole hole": 539.59, "r²SCAN, half a hole": 540.47, "LAK, whole hole": 539.63}}, "change_from_the_perfect_film_eV": {"edge": {"r²SCAN, whole hole": 1.3, "r²SCAN, half a hole": 1.41, "LAK, whole hole": 1.42}, "mean energy": {"r²SCAN, whole hole": 1.19, "r²SCAN, half a hole": 1.66, "LAK, whole hole": 1.25}}, "run_times": ["r²SCAN ground state, with core levels and field gradients, in VASP, 2 runs (180 to 181 atoms): 492 to 504 s each on 16 vCPUs (AMD EPYC).", "r²SCAN single point with a core hole, and its absorption at that density, in VASP, 2 runs (180 to 181 atoms): 1,896 to 2,204 s each on 16 vCPUs (AMD EPYC, Intel Xeon).", "r²SCAN single point with half a core hole, and its absorption at that density, in VASP, 2 runs (180 to 181 atoms): 1,487 to 1,954 s each on 16 vCPUs (AMD EPYC, Intel Xeon).", "LAK single point with a core hole, and its absorption at that density, in VASP, 2 runs (180 to 181 atoms): 1,872 to 2,116 s each on 16 vCPUs (AMD EPYC).", "LAK ground state, with core levels and field gradients, in VASP, 2 runs (180 to 181 atoms): 582 to 597 s each on 16 vCPUs (Intel Xeon)."]}